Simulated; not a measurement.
{"title": "Dissociative adsorption, on bare wurtzite ZnO(10-10): MeOH dissociates at a bond to H", "sort": "dissociative adsorption", "process": "Steps of this sort occur in chemical vapour and atomic layer deposition. These molecules and this surface are one of many combinations that were calculated for comparison, and need not be a working process.", "equation": "MeOH → OMe* + H*", "notation": "A star marks what is bound to the surface.", "surface": "bare wurtzite ZnO(10-10)", "molecules": ["MeOH, methanol"], "series": [{"series": "on several surfaces: MeOH dissociates at a bond to H", "what_changes": "the surface", "here": "bare wurtzite ZnO(10-10)"}, {"series": "on bare wurtzite ZnO(10-10): HY dissociates at a bond to H", "what_changes": "the molecule HY", "here": "MeOH"}], "method": {"slab": "The slab was cut from the bulk crystal, with 4 bilayers, of which the lowest 2 are held. Its back is bare and relaxed. The cell has r²SCAN+rVV10's own lattice constants. For this record DFT relaxed all but the 64 held atoms of the slab's 128 (Zn₆₄O₆₄), in a periodic cell of 12.90 by 10.39 Å at 90° (1.34 nm²) that is 25 Å high.", "dft": "Plane-wave PAW DFT in our DFT code, with a cutoff of 540 eV (around which the plane waves fade out), the Γ point alone, Gaussian smearing of 0.01 eV and a dipole correction. Each gas is one molecule in a box, at the same cutoff. Structures were converged on r²SCAN+rVV10's own forces, to 0.03 eV/Å unless a doubt says otherwise, by our optimiser, in which a learned potential only chooses the next point. Each energy is then a single point with a search for lower electronic states, magnetic ones included. The values in HSE06-D3(BJ), rev-vdW-DF2 and RPBE are such single points on r²SCAN+rVV10's structures, and not those methods' own minima or saddles. RPBE has no dispersion term, so can put a state that dispersion binds, as it does a large adsorbed molecule, far too high.", "search": "Paths were searched with the potential PET-MAD (PET-MAD-S 1.6, learned from r²SCAN without spin), with D3(BJ) added. From 4 choices of reacting atoms it relaxed 207 poses with the bonds half made, tried to climb from 32 of them to saddles, and drove the bonds from 20 other starts, and found 43 paths, repeats included. The choices were of these sorts: with the molecule's H brought to an O atom bonded to three Zn, and its O to a Zn atom bonded to three O, across the bond between those; with the molecule's H brought to an O atom bonded to three Zn, and its O to a Zn atom bonded to three O; with the molecule's H brought to an O atom bonded to four Zn, and its O to a Zn atom bonded to three O, across the bond between those. A second learned potential made 150 further searches for saddles and relaxed 200 poses of the adsorbed gas. 4 of the lowest paths were then tried in DFT. The record gives one that runs downhill from the gas if there is one, and otherwise the lowest, preferring those without side reactions. Each saddle has a negative curvature in DFT, and was followed down on both sides. A lower path, or another reaction altogether, may exist. Any barrier between the gas and the path's start wasn't searched for in DFT.", "zero_point_terms": "They are harmonic, from the vibrations of 12 atoms at and around the reacting bonds, with all the others held. Each is for r²SCAN+rVV10's own states, and needn't suit a method whose value is between others.", "warnings": "The optimiser's points go through the program's interface for dynamics, which can warn of a trajectory's energy whenever the search jumps to an unrelated structure. A real change of electronic state at a given structure shows against its single point, and is then listed as a doubt."}, "known_errors": ["This sort of step missed our check against measurements. Against 2 measured activation energies of water's and methanol's sticking on Si(001), with zero-point terms added, r²SCAN+rVV10 was off by 0.45 eV on average (123% of their mean size), and too low in each. On the same structures the error was 0.27 eV (74%) in HSE06-D3(BJ), 0.33 eV (92%) in rev-vdW-DF2, 0.15 eV (40%) in RPBE. An apparent activation energy of sticking is only a rough measure of the saddle's energy from the gas. No precursor was checked.", "In 97 random steps of this kind, searched with one potential, a second search with twice the tries found a path more than 0.1 eV lower, or one with no barrier, in 16, where barriers averaged 0.9 eV. Three slower ones hadn't ended, and neither search can find a mechanism that wasn't among its routes.", "On our structures, mostly of non-metals, VASP's single points repeated 133 of r²SCAN+rVV10's barriers to 0.008 eV on average (1% of their mean size), and 159 reaction energies to 0.012 eV (1%). A finer k-mesh moved such values by under 0.01 eV on average (under 1%), and by 0.17 eV at most.", "Energies are electronic ones, extrapolated to no smearing, with no zero-point, thermal or entropy terms and no spin–orbit coupling. They hold for this slab and coverage, and the slab's size wasn't varied for this case."], "reacting_bonds": {"site_and_mechanism": "with the molecule's H brought to an O atom bonded to three Zn, and its O to a Zn atom bonded to three O, across the bond between those", "bonds_to_form": ["H134–O128", "O130–Zn120"], "bonds_to_break": ["H134–O130"], "bonds_free_to_break_or_stay": ["O128–Zn120"]}, "outcome": "One saddle was found on the path.", "values": [{"quantity": "barrier", "definition": "The energy of the saddle less that of the adsorbed complex. The path itself starts 0.39 eV above the latter, and no barrier between those two was calculated.", "eV": {"r²SCAN+rVV10": 0.64, "HSE06-D3(BJ)": 0.61, "rev-vdW-DF2": 0.63, "RPBE": 0.56}, "agreement": "The slab's 3 methods with dispersion span 0.03 eV, or 5% of r²SCAN+rVV10's value.", "zero_point_term_to_add_eV": {"r²SCAN+rVV10": -0.13}}, {"quantity": "saddle's energy from the gas", "definition": "The energy of the saddle less that of the reactants apart. It's negative where the saddle lies below the gas's level.", "eV": {"r²SCAN+rVV10": -0.79, "HSE06-D3(BJ)": -0.74, "rev-vdW-DF2": -0.65, "RPBE": -0.13}, "agreement": "The slab's 3 methods with dispersion agree on the sign, and span 0.14 eV, or 18% of r²SCAN+rVV10's value. RPBE, without dispersion, has the same sign as r²SCAN+rVV10.", "zero_point_term_to_add_eV": {"r²SCAN+rVV10": -0.07}}, {"quantity": "reverse barrier", "definition": "The energy of the saddle less that of the path's end.", "eV": {"r²SCAN+rVV10": 0.24, "HSE06-D3(BJ)": 0.22, "rev-vdW-DF2": 0.19, "RPBE": 0.19}, "agreement": "The slab's 3 methods with dispersion span 0.05 eV, or 21% of r²SCAN+rVV10's value.", "zero_point_term_to_add_eV": {"r²SCAN+rVV10": -0.07}}, {"quantity": "adsorption energy", "definition": "The energy of the adsorbed complex less that of the reactants apart. It's negative where the gas binds, before it reacts. Only places near the reacting sites were searched.", "eV": {"r²SCAN+rVV10": -1.43, "HSE06-D3(BJ)": -1.35, "rev-vdW-DF2": -1.28, "RPBE": -0.7}, "agreement": "The slab's 3 methods with dispersion agree on the sign, and span 0.15 eV, or 10% of r²SCAN+rVV10's value. RPBE, without dispersion, has the same sign as r²SCAN+rVV10.", "zero_point_term_to_add_eV": {"r²SCAN+rVV10": 0.06}}, {"quantity": "reaction energy", "definition": "The energy of the path's end less that of the reactants apart. It's negative where the step releases energy. The product is the minimum in which this path ends, and may not be the lowest.", "eV": {"r²SCAN+rVV10": -1.03, "HSE06-D3(BJ)": -0.96, "rev-vdW-DF2": -0.84, "RPBE": -0.32}, "agreement": "The slab's 3 methods with dispersion agree on the sign, and span 0.19 eV, or 18% of r²SCAN+rVV10's value. RPBE, without dispersion, has the same sign as r²SCAN+rVV10.", "zero_point_term_to_add_eV": {"r²SCAN+rVV10": 0.0}}, {"quantity": "reaction energy to the lowest product found", "definition": "The same equation's energy, to the lowest product of a separate search over sites and conformers, which a learned potential proposed and DFT relaxed. No path to that product was calculated. This case's series take this value. Its route or site, before it relaxed: with the molecule's H brought to an O atom bonded to three Zn, and its O to a Zn atom bonded to three O. In it Zn114 is bonded to O122, O106, O108 and O130; O128 is bonded to H134, Zn104, Zn98 and Zn120; O130 is bonded to C129, Zn120 and Zn114; H134 is bonded to O128.", "eV": {"r²SCAN+rVV10": -1.31, "HSE06-D3(BJ)": -1.21, "rev-vdW-DF2": -1.16, "RPBE": -0.69}, "agreement": "The slab's 3 methods with dispersion agree on the sign, and span 0.15 eV, or 11% of r²SCAN+rVV10's value. RPBE, without dispersion, has the same sign as r²SCAN+rVV10."}], "rate_constants": {"about": "log₁₀ of rates in s⁻¹ over one saddle at one site, by harmonic transition-state theory. Each takes its method's energies, and r²SCAN+rVV10's quantum vibrations of the atoms that the zero-point terms cover, with those under 50 cm⁻¹ raised to that. The spread is that of the methods with dispersion. It isn't the whole error, since tunnelling, other paths, anharmonic motion and the other atoms' entropy are left out. None is given where a barrier is too low for the theory, or from a molecule that the method binds by under 3kT. They haven't been checked against measurements, and aren't rates of growth or etching.", "tables": [{"of": "From the adsorbed complex over the saddle. The molecule can desorb instead, so this doesn't rank gases by how readily they react.", "rates": [{"celsius": 100, "log10_per_second": {"r²SCAN+rVV10": 6.1, "HSE06-D3(BJ)": 6.5, "rev-vdW-DF2": 6.3, "RPBE": 7.1}, "spread_in_decades": 0.4}, {"celsius": 200, "log10_per_second": {"r²SCAN+rVV10": 7.6, "HSE06-D3(BJ)": 8.0, "rev-vdW-DF2": 7.8, "RPBE": 8.5}, "spread_in_decades": 0.4}, {"celsius": 300, "log10_per_second": {"r²SCAN+rVV10": 8.6, "HSE06-D3(BJ)": 8.9, "rev-vdW-DF2": 8.8, "RPBE": 9.3}, "spread_in_decades": 0.3}, {"celsius": 400, "log10_per_second": {"r²SCAN+rVV10": 9.3, "HSE06-D3(BJ)": 9.6, "rev-vdW-DF2": 9.5, "RPBE": 9.9}, "spread_in_decades": 0.3}]}, {"of": "Backwards from the path's end over the saddle.", "rates": [{"celsius": 100, "log10_per_second": {"r²SCAN+rVV10": 10.7, "HSE06-D3(BJ)": 11.0, "rev-vdW-DF2": 11.3, "RPBE": 11.4}, "spread_in_decades": 0.6}, {"celsius": 200, "log10_per_second": {"r²SCAN+rVV10": 11.2, "HSE06-D3(BJ)": 11.5, "rev-vdW-DF2": 11.7, "RPBE": 11.8}, "spread_in_decades": 0.5}, {"celsius": 300, "log10_per_second": {"r²SCAN+rVV10": 11.6, "HSE06-D3(BJ)": 11.8, "rev-vdW-DF2": 12.0, "RPBE": 12.0}, "spread_in_decades": 0.4}, {"celsius": 400, "log10_per_second": {"r²SCAN+rVV10": 11.8, "HSE06-D3(BJ)": 12.0, "rev-vdW-DF2": 12.2, "RPBE": 12.2}, "spread_in_decades": 0.4}]}]}, "states": {"about": "All of these are r²SCAN+rVV10's, unless a key names another method. An atom's number is its place in the cell, and a bonded neighbour is any atom within about 1.3 times the sum of the covalent radii, which at a saddle can be a mere contact. Energies count from the surface before the step, with any arriving gas far away. An imaginary wavenumber is from DFT's curvature along a direction that the optimiser's model gave, so its size is a lower limit. Stiff vibrations are the harmonic ones above 1300 cm⁻¹, of the atoms around the reacting bonds alone. A slab's gap and edges are those of the whole thin slab at its k-points, surface states and underside included, so they aren't the material's own. Where a molecule has no bound empty level, its LUMO is a state of its box. The dipole is the whole cell's, and is positive where its positive end is on top.", "in_order": [{"state": "the surface before the step", "is": "a minimum", "lengths_Å": {"O128–Zn120": 1.84}, "bonded_neighbours_Å": {"Zn120": "O128 1.84, O106 1.91, O112 1.91", "O128": "Zn120 1.84, Zn98 1.91, Zn104 1.91"}, "bader_charges_e": {"Zn120": 1.25, "O128": -1.25}, "gap_eV": {"r²SCAN+rVV10": 1.26, "HSE06-D3(BJ)": 2.55}, "band_edges_from_the_vacuum_eV": {"r²SCAN+rVV10": {"highest_filled": -5.89, "lowest_empty": -4.63}, "HSE06-D3(BJ)": {"highest_filled": -6.7, "lowest_empty": -4.15}}, "dipole_e_Å": -0.01}, {"state": "the arriving gas", "is": "a molecule of CH₄O", "lengths_Å": {"H134–O130": 0.96}, "stiff_vibrations_per_cm": [1376, 1474, 1495, 1508, 2990, 3036, 3114, 3831], "bonded_neighbours_Å": {"O130": "H134 0.96, C129 1.42", "H134": "O130 0.96"}, "bader_charges_e": {"O130": -1.11, "H134": 0.56}, "homo_lumo_gap_eV": {"r²SCAN+rVV10": 6.43, "HSE06-D3(BJ)": 7.07}}, {"state": "the adsorbed complex", "is": "a minimum off the path, the lowest that was found with the gas whole, which may lie at another site", "energy_eV": -1.43, "lengths_Å": {"H134–O130": 1.02, "O130–Zn113": 2.03, "H134–O122": 1.57}, "stiff_vibrations_per_cm": [1471, 1492, 1499, 1534, 2733, 2993, 3073, 3108], "bonded_neighbours_Å": {"Zn113": "O121 1.87, O105 1.98, O107 2.00, O130 2.03", "O122": "Zn114 1.86, Zn98 1.96, Zn100 1.96", "O130": "H134 1.02, C129 1.44, Zn113 2.03", "H134": "O130 1.02"}, "bader_charges_e": {"Zn113": 1.3, "O122": -1.27, "O130": -1.19, "H134": 0.64, "sum over the atoms from the gas": 0.02}, "gap_eV": {"r²SCAN+rVV10": 1.28, "HSE06-D3(BJ)": 2.57}, "dipole_e_Å": 0.23, "other_bonds_since_the_reactants": "Zn113–O130 formed"}, {"state": "the path's start", "is": "a minimum", "energy_eV": -1.05, "lengths_Å": {"H134–O128": 2.6, "O130–Zn120": 2.08, "H134–O130": 0.97, "O128–Zn120": 1.89}}, {"state": "the saddle", "is": "a saddle", "energy_eV": -0.79, "lengths_Å": {"H134–O128": 1.21, "O130–Zn120": 1.96, "H134–O130": 1.23, "O128–Zn120": 2.1}, "angles_deg": {"O130–H134–O128": 148, "Zn120–O128–H134": 68, "H134–O130–Zn120": 73, "O128–Zn120–O130": 71}, "imaginary_wavenumber_per_cm": 839, "stiff_vibrations_per_cm": [1400, 1474, 1493, 1506, 1677, 2945, 3022, 3057], "bonded_neighbours_Å": {"Zn120": "O112 1.92, O106 1.93, O130 1.96, O128 2.10", "O128": "H134 1.21, Zn104 1.92, Zn98 1.92, Zn120 2.10", "O130": "H134 1.23, C129 1.42, Zn120 1.96", "H134": "O128 1.21, O130 1.23"}, "bader_charges_e": {"Zn120": 1.31, "O128": -1.29, "O130": -1.18, "H134": 0.62, "sum over the atoms from the gas": -0.02}, "gap_eV": {"r²SCAN+rVV10": 1.29, "HSE06-D3(BJ)": 2.58}, "dipole_e_Å": 0.01}, {"state": "the path's end", "is": "a minimum", "energy_eV": -1.03, "lengths_Å": {"H134–O128": 0.97, "O130–Zn120": 1.86, "H134–O130": 2.28, "O128–Zn120": 2.14}, "stiff_vibrations_per_cm": [1398, 1449, 1487, 2432, 2958, 3011, 3684], "bonded_neighbours_Å": {"Zn120": "O130 1.86, O112 1.94, O106 1.97, O128 2.14", "O128": "H134 0.97, Zn104 1.98, Zn98 1.99, Zn120 2.14", "O130": "C129 1.37, Zn120 1.86", "H134": "O128 0.97"}, "bader_charges_e": {"Zn120": 1.31, "O128": -1.26, "O130": -1.21, "H134": 0.6, "sum over the atoms from the gas": -0.05}, "gap_eV": {"r²SCAN+rVV10": 1.15, "HSE06-D3(BJ)": 2.32}, "dipole_e_Å": -0.11}]}, "structures": {"about": "Positions in Å of the reacting groups and the atoms that hold them, with the vacuum along +z. The slab is periodic in its plane, so two bonded atoms may be printed a cell apart. The minima and saddles are r²SCAN+rVV10's.", "the path's start": "Zn98 12.89 10.36 14.49; Zn104 9.69 10.36 14.50; O106 12.90 7.14 14.33; O112 9.68 7.14 14.36; Zn120 11.29 7.89 15.16; O128 11.30 9.77 15.33; C129 12.48 6.58 17.69; O130 11.50 7.51 17.19; H131 12.24 5.62 17.24; H132 13.49 6.88 17.39; H133 12.42 6.53 18.77; H134 11.68 8.40 17.51", "the saddle": "Zn98 12.92 10.36 14.46; Zn104 9.67 10.36 14.48; O106 12.91 7.14 14.34; O112 9.67 7.14 14.35; Zn120 11.28 7.69 15.23; O128 11.30 9.79 15.31; C129 12.54 8.05 17.84; O130 11.35 8.27 17.10; H131 12.79 6.99 17.85; H132 13.38 8.62 17.42; H133 12.40 8.38 18.87; H134 11.35 9.29 16.41", "the path's end": "Zn98 12.97 10.34 14.40; Zn104 9.61 10.38 14.43; O106 12.91 7.16 14.31; O112 9.71 7.18 14.38; Zn120 11.31 7.61 15.38; O128 11.28 9.75 15.27; C129 12.95 7.10 17.55; O130 11.81 7.76 17.16; H131 12.93 6.01 17.38; H132 13.90 7.45 16.99; H133 13.20 7.30 18.59; H134 11.37 9.79 16.23"}, "run_times": ["search for the step's paths with the learned potential PET-MAD and D3(BJ) (134 atoms): 4,169 s on 16 vCPUs (AMD EPYC).", "first guesses at the step's saddles with the learned potential PET-MAD and D3(BJ) (134 atoms): 247 s on 16 vCPUs (AMD EPYC).", "searches for saddles and their ends with a learned potential, and not DFT, 3 runs (134 atoms): 11 to 103 s each on one shared H100.", "turning groups about their bonds, with no energies: 4 s on 4 vCPUs (AMD EPYC).", "relaxations with a learned potential, and not DFT, 2 runs (134 atoms): 30 to 71 s each on one shared H100.", "checks of the proposed structures with the learned potential PET-MAD and D3(BJ), 2 runs (134 atoms): 15 to 143 s each on 8 vCPUs (Intel Xeon).", "r²SCAN+rVV10 relaxation in our DFT code, with the learned potential PET-MAD choosing the steps, 7 runs (128 to 134 atoms): 42 to 93 s each on 16 vCPUs (AMD EPYC, Intel Xeon).", "r²SCAN+rVV10 single point in our DFT code, with a search for lower electronic states, 10 runs (128 to 134 atoms): 47 to 229 s each on 16 vCPUs (AMD EPYC, AMD EPYC 9755, Intel Xeon, Intel Xeon Platinum 8488C).", "r²SCAN+rVV10 relaxation of a molecule in our DFT code, with the learned potential PET-MAD choosing the steps (6 atoms): 16 s on 8 vCPUs (AMD EPYC).", "r²SCAN+rVV10 single point of a molecule in our DFT code, with a search for lower electronic states (6 atoms): 18 s on 8 vCPUs (AMD EPYC).", "r²SCAN+rVV10 search for saddles and their ends in our DFT code, with the learned potential PET-MAD choosing the steps (134 atoms): 1,153 s on 16 vCPUs (Intel Xeon).", "search for the lowest product with the learned potential PET-MAD and D3(BJ) (134 atoms): 268 s on 16 vCPUs (Intel Xeon).", "rev-vdW-DF2 single point in our DFT code, with a search for lower electronic states, 2 runs (128 to 134 atoms): 34 to 55 s each on 16 vCPUs (AMD EPYC).", "RPBE single point in our DFT code, with a search for lower electronic states, 2 runs (128 to 134 atoms): 28 to 52 s each on 16 vCPUs (AMD EPYC).", "HSE06-D3(BJ) single point in our DFT code, with a search for lower electronic states (134 atoms): 16 s on one H100.", "ωB97M-V single point in our DFT code, with a search for lower electronic states (134 atoms): 28 s on one H100.", "rev-vdW-DF2 single point of a molecule in our DFT code, with a search for lower electronic states (6 atoms): 13 s on 8 vCPUs (AMD EPYC).", "RPBE single point of a molecule in our DFT code, with a search for lower electronic states (6 atoms): 7 s on 8 vCPUs (AMD EPYC).", "HSE06-D3(BJ) single point of a molecule in our DFT code, with a search for lower electronic states (6 atoms): 14 s on 8 vCPUs (AMD EPYC).", "HSE06-D3(BJ) single point in our DFT code, with a search for lower electronic states (128 atoms): 14 s on one H200.", "rev-vdW-DF2 single points on 3 structures in our DFT code, with a search for lower electronic states (134 atoms): 181 s on 16 vCPUs (Intel Xeon).", "RPBE single points on 3 structures in our DFT code, with a search for lower electronic states (134 atoms): 402 s on 16 vCPUs (Intel Xeon).", "HSE06-D3(BJ) single points on 3 structures in our DFT code, with a search for lower electronic states (134 atoms): 46 s on one H100.", "r²SCAN+rVV10 force constants by finite differences in our DFT code, 4 runs (128 to 134 atoms): 472 to 2,023 s each on 16 vCPUs (AMD EPYC, Intel Xeon).", "r²SCAN+rVV10 force constants by finite differences in our DFT code (6 atoms): 66 s on 8 vCPUs (AMD EPYC)."]}